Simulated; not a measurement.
{"material": "amorphous Al₇₆Si₁₉Zr₅ oxide", "family": "silicate glasses and oxynitrides", "design": {"base": "Al", "second": "Si", "second_percent": 19, "third": "Zr", "third_percent": 5, "fourth": null, "fourth_percent": 0, "nitrogen": 0}, "nominal_atomic_percent": {"Al": 29.01, "O": 61.83, "Si": 7.25, "Zr": 1.91}, "method": "One cell of this glass, which learned potentials quenched from the melt and DFT then relaxed. One cell's values scatter about the glass's. Springs kept the hot anions from pairing. So fast a quench leaves more disorder than a real glass has, and the composition may really crystallise or unmix. VASP then calculated the cells in r²SCAN+rVV10 at one k-point, without spin. A cell counts as relaxed if no force is over 0.15 eV/Å. A learned potential proposes how the ions follow a strain or a field, and directions in which it slides are pinned. That can leave one cell's modulus a fifth too high. The moduli are Voigt's averages, an upper bound. Neighbours are counted within 1.32 times the cation's usual distance to its three nearest anions, and their means are over the cations. The mean bond length averages each kind of bond's median. The formation energy is from the elements' crystals and molecules, whose runs had their own cutoff and k-meshes, with no correction. The electrons' responses are plain r²SCAN's. The spectrum is of independent electrons on a finer mesh, with the empty bands raised by HSE06's shift. Tauc's line is fitted where α is 30,000 to 200,000 per cm, and no gap is given where it ends well below the cells' lowest transitions. The index is at 633 nm, from ε∞ in a finite field, with that spectrum's dispersion.", "check_against_measurements": {"summary": "Against measurements on dense films and bulk glasses of oxides and oxynitrides, this method's mean error, and its root-mean-square error in a change, were: density 1% low and 5% (45 cases); Young's modulus 18% low and 21% (29 cases); index 1% high and 3% (34 cases); dielectric constant κ 3% low and 37% (76 cases); Tauc gap 13% low and 23% (31 cases, and 1 with no value). Over amorphous materials of all sorts, they were 1% high and 2% for 50 bond lengths, and 1% high and 13% for 53 coordination numbers. No formation energy or thermal conductivity was compared.", "properties": {"density": {"bar": "met", "least_change_taken_as_resolved": "12%"}, "Young's modulus": {"bar": "missed, with an error in a change of 21% (23% among films), against a bar of 11% and 64% for predicting no change", "least_change_taken_as_resolved": "26%"}, "refractive index": {"bar": "missed, with an error in a change of 4.1% among films, against a bar of 3.5% and 19% for predicting no change", "least_change_taken_as_resolved": "7%"}, "dielectric constant κ": {"bar": "missed, with an error in a change of 37% (45% among films), against a bar of 15% and 90% for predicting no change", "least_change_taken_as_resolved": "45%"}, "Tauc gap": {"bar": "missed, with an error in a change of 23%, against a bar of 9% and 39% for predicting no change", "least_change_taken_as_resolved": "26%"}, "mean bond length": {"bar": "missed, with an error in a change of 2.7% among films, against a bar of 2% and 22% for predicting no change", "least_change_taken_as_resolved": "4%"}, "mean coordination number": {"bar": "missed, with an error in a change of 13% (15% among films), against a bar of 10% and 69% for predicting no change", "least_change_taken_as_resolved": "17%"}}}, "atoms_in_the_cell": {"Al": 30, "O": 63, "Si": 7, "Zr": 2}, "density_g_per_cm3": 3.292, "youngs_modulus_gpa": 161.291, "mean_coordination": 4.744, "mean_bond_length_angstrom": 1.819, "formation_energy_ev_per_atom": -3.184, "static_dielectric_constant": 8.629, "refractive_index": 1.693, "tauc_gap_ev": 5.543, "bulk_modulus_gpa": 120.268, "shear_modulus_gpa": 63.178, "electronic_dielectric_constant": 2.824, "hse06_gap_between_levels_at_gamma_ev": 5.895, "failures": [], "structure_from_the_learned_potential": {"cubic_cell_side_angstrom": 10.357, "positions_angstrom": {"Al": [[8.297, 9.888, 3.514], [9.627, 0.312, 6.682], [3.729, 8.202, 1.277], [7.037, 4.034, 6.967], [0.444, 0.909, 10.323], [6.342, 1.216, 8.432], [7.468, 7.259, 8.107], [0.973, 3.836, 0.195], [5.874, 6.958, 6.066], [1.009, 5.916, 5.603], [8.582, 10.062, 9.218], [8.451, 4.804, 4.441], [6.216, 4.314, 1.383], [6.988, 9.935, 6.08], [0.347, 3.036, 5.293], [9.896, 5.882, 9.777], [2.527, 8.94, 9.337], [6.389, 6.457, 2.984], [5.949, 9.221, 2.623], [9.526, 2.426, 2.442], [0.68, 0.291, 4.125], [9.035, 5.574, 1.94], [2.337, 6.06, 8.705], [7.251, 7.591, 0.563], [3.591, 0.765, 10.305], [4.085, 3.305, 9.082], [3.552, 7.545, 4.012], [1.911, 5.775, 2.651], [4.641, 1.699, 6.47], [5.265, 3.734, 4.325]], "O": [[9.135, 7.086, 0.559], [5.658, 7.677, 1.615], [7.144, 3.939, 5.201], [2.836, 9.555, 7.705], [1.868, 8.437, 0.808], [9.258, 6.695, 8.294], [6.913, 5.808, 7.005], [3.998, 3.147, 3.059], [7.238, 5.789, 1.308], [7.089, 2.872, 1.159], [0.279, 6.417, 2.434], [9.793, 9.836, 0.264], [10.296, 1.931, 3.989], [5.934, 2.801, 7.562], [9.792, 9.28, 7.852], [8.357, 3.629, 8.031], [4.772, 1.64, 9.352], [4.639, 7.17, 7.271], [3.451, 1.598, 1.457], [5.272, 2.047, 4.844], [10.062, 9.481, 3.246], [1.34, 7.621, 8.498], [5.601, 0.311, 7.021], [3.277, 6.838, 2.334], [4.152, 9.148, 2.917], [4.041, 5.069, 8.654], [2.003, 3.442, 5.294], [8.648, 10.325, 5.259], [6.588, 9.681, 4.238], [5.851, 4.787, 3.041], [5.326, 7.07, 4.38], [7.053, 8.222, 6.619], [8.067, 6.318, 3.635], [3.429, 2.883, 7.367], [8.326, 1.054, 2.344], [9.695, 1.344, 9.006], [0.492, 3.623, 8.784], [0.285, 2.25, 1.077], [10.032, 2.129, 6.669], [7.259, 0.762, 10.05], [2.207, 6.115, 4.362], [7.723, 8.792, 2.097], [9.001, 4.023, 2.943], [2.117, 0.484, 3.285], [4.679, 3.992, 0.622], [1.279, 5.613, 9.99], [4.397, 4.602, 5.623], [0.936, 10.285, 5.856], [6.252, 6.612, 9.395], [2.091, 5.35, 6.999], [3.396, 0.699, 5.592], [5.817, 0.55, 1.968], [1.956, 0.344, 9.766], [10.023, 4.698, 5.33], [2.843, 8.515, 5.249], [3.539, 7.215, 9.589], [4.06, 9.447, 0.029], [2.641, 3.128, 10.165], [7.911, 0.445, 7.607], [7.622, 8.556, 9.402], [2.02, 4.213, 1.844], [9.603, 4.58, 0.532], [0.179, 7.343, 6.107]], "Si": [[7.067, 1.288, 1.246], [10.353, 7.787, 7.612], [9.679, 2.768, 8.18], [3.39, 3.268, 1.462], [3.037, 4.105, 6.331], [2.555, 9.781, 6.174], [4.782, 6.549, 8.734]], "Zr": [[3.954, 0.995, 3.451], [0.066, 8.375, 1.569]]}}, "structure_relaxed_by_dft": {"cubic_cell_side_angstrom": 10.348, "positions_angstrom": {"Al": [[8.281, 9.878, 3.516], [9.609, 0.32, 6.678], [3.727, 8.193, 1.279], [7.03, 4.031, 6.964], [0.444, 0.904, 10.313], [6.331, 1.202, 8.424], [7.458, 7.256, 8.099], [0.972, 3.834, 0.194], [5.872, 6.958, 6.056], [1.005, 5.918, 5.595], [8.575, 10.055, 9.208], [8.446, 4.798, 4.443], [6.218, 4.322, 1.373], [6.975, 9.933, 6.072], [0.35, 3.028, 5.287], [9.89, 5.893, 9.773], [2.531, 8.924, 9.333], [6.392, 6.458, 2.976], [5.935, 9.21, 2.621], [9.519, 2.422, 2.441], [0.679, 0.282, 4.12], [9.028, 5.568, 1.943], [2.334, 6.058, 8.69], [7.251, 7.593, 0.563], [3.59, 0.761, 10.299], [4.08, 3.302, 9.08], [3.552, 7.533, 4.008], [1.911, 5.765, 2.654], [4.635, 1.697, 6.464], [5.273, 3.735, 4.321]], "O": [[9.13, 7.091, 0.559], [5.649, 7.668, 1.609], [7.138, 3.926, 5.196], [2.835, 9.538, 7.7], [1.874, 8.434, 0.806], [9.246, 6.694, 8.285], [6.901, 5.804, 6.998], [3.993, 3.151, 3.061], [7.242, 5.796, 1.308], [7.086, 2.877, 1.147], [0.281, 6.404, 2.431], [9.782, 9.82, 0.263], [10.297, 1.926, 3.978], [5.936, 2.788, 7.551], [9.775, 9.278, 7.845], [8.352, 3.639, 8.032], [4.77, 1.636, 9.348], [4.638, 7.166, 7.26], [3.45, 1.595, 1.46], [5.262, 2.048, 4.837], [10.04, 9.464, 3.251], [1.333, 7.618, 8.495], [5.583, 0.301, 7.014], [3.273, 6.825, 2.328], [4.145, 9.13, 2.919], [4.032, 5.066, 8.65], [2.007, 3.426, 5.292], [8.631, 10.33, 5.254], [6.569, 9.677, 4.236], [5.851, 4.785, 3.033], [5.327, 7.062, 4.372], [7.053, 8.218, 6.609], [8.069, 6.31, 3.63], [3.431, 2.882, 7.365], [8.317, 1.055, 2.342], [9.679, 1.337, 9.0], [0.512, 3.599, 8.778], [0.284, 2.247, 1.076], [10.01, 2.132, 6.66], [7.25, 0.76, 10.038], [2.213, 6.105, 4.362], [7.703, 8.784, 2.099], [8.989, 4.016, 2.943], [2.114, 0.452, 3.274], [4.681, 3.991, 0.615], [1.279, 5.604, 9.977], [4.404, 4.601, 5.621], [0.929, 10.276, 5.856], [6.251, 6.599, 9.387], [2.086, 5.349, 6.991], [3.386, 0.704, 5.589], [5.807, 0.549, 1.962], [1.957, 0.337, 9.76], [10.02, 4.694, 5.325], [2.828, 8.506, 5.234], [3.532, 7.214, 9.575], [4.065, 9.437, 0.033], [2.639, 3.121, 10.161], [7.893, 0.447, 7.6], [7.609, 8.553, 9.393], [2.013, 4.206, 1.844], [9.595, 4.58, 0.528], [0.178, 7.347, 6.093]], "Si": [[7.058, 1.291, 1.242], [10.34, 7.787, 7.6], [9.671, 2.766, 8.175], [3.387, 3.267, 1.46], [3.037, 4.104, 6.325], [2.546, 9.771, 6.169], [4.781, 6.544, 8.725]], "Zr": [[3.954, 0.999, 3.448], [0.073, 8.369, 1.575]]}}, "run_times": ["melt and quench on the learned potential PET-MAD-S 1.6 (with VASP's single points, to correct its pressure), 6 runs (97 to 102 atoms): 4,416 to 7,203 s each on 4 vCPUs (AMD EPYC, Intel Xeon).", "r²SCAN+rVV10 relaxation in VASP, 6 runs (97 to 102 atoms): 290 to 668 s each on 16 vCPUs (AMD EPYC).", "r²SCAN response to a field in VASP, 4 runs (97 to 102 atoms): 441 to 1,284 s each on 16 vCPUs (AMD EPYC, Intel Xeon).", "r²SCAN+rVV10 force constants in VASP, 4 runs (97 to 102 atoms): 243 to 877 s each on 16 vCPUs (AMD EPYC, Intel Xeon).", "r²SCAN+rVV10 elastic constants in VASP, 6 runs (97 to 102 atoms): 674 to 916 s each on 16 vCPUs (AMD EPYC, Intel Xeon).", "HSE06 levels in VASP, 4 runs (97 to 102 atoms): 68 to 135 s each on 16 vCPUs (AMD EPYC, Intel Xeon).", "r²SCAN optical spectrum in VASP, 4 runs (97 to 102 atoms): 225 to 806 s each on 16 vCPUs (AMD EPYC, Intel Xeon)."]}